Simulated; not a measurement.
{"formula": "NiCN2", "space_group": "P6_3/mmc", "property": "magnetic ground state among collinear orders", "method": {"name": "r²SCAN", "program": "dft", "known_error": "On insulators without a U in our tests, it told rightly whether a magnet has a net moment or is an antiferromagnet in 124 of 135, missed measured ordered moments by 0.4 μB on average, and gave an order to 9 of 22 that really have none. Its competing phases and elements may have used one too. Put on one zero, their energies agreed within 0.13 meV per atom in nine of ten, but about one magnetic run in fifty ended in another state."}, "notes": ["The moments are spins alone, and a site's is that within a sphere whose radius is about 0.4 of its atom's shortest bond."], "caution": "Some of these results are doubtful; see the notes after them.", "structure": {"cell": {"a": 3.13, "c": 9.236}, "sites": [["Ni", "2a", 0, 0, 0], ["C", "2c", "1/3", "2/3", 0.25], ["N", "4f", "1/3", "2/3", 0.1172]], "relaxed_in": "r²SCAN", "starting_structure": "a measured one from the Crystallography Open Database"}, "values": {"magnetic_order": "antiferromagnetic", "kind_of_order_is_decided_in_this_method": true, "net_moment_μB_per_formula_unit": 0.0, "site_moments_μB": {"Ni": [1.48, -1.48]}, "list_of_orders": [{"order": "the ground state's order (spins opposed in none of the Ni–Ni pairs at 3.15 Å, all at 4.64 Å and none at 5.45 Å)", "energy_meV_per_magnetic_atom": -149}, {"order": "spins opposed in 2/3 of the Ni–Ni pairs at 3.15 Å, all at 4.64 Å and 1/3 at 5.45 Å", "energy_meV_per_magnetic_atom": -129}, {"order": "spins opposed in 2/3 of the Ni–Ni pairs at 3.15 Å, all at 4.64 Å and 2/3 at 5.45 Å", "energy_meV_per_magnetic_atom": -126}, {"order": "spins opposed in none of the Ni–Ni pairs at 3.15 Å, half at 4.64 Å and none at 5.45 Å", "energy_meV_per_magnetic_atom": -80}, {"order": "parallel spins", "energy_meV_per_magnetic_atom": 0}]}, "ground_state": {"method": "r²SCAN", "program": "dft", "energy_above_hull_meV_per_atom": 48}, "notes_on_the_results": {"notes": ["By their coarse meshes of k-points, the list's energies can be several meV off.", "Spins are parallel out to 3.13 Å, and opposed in all of the Ni–Ni pairs at 4.62 Å and in none at 5.42 Å. The spins form alternating (001) layers, 4.6 Å apart.", "This is the lowest state found from nine collinear starts. The list's distances and energies, per Ni, are from rougher runs with fewer k-points, on the structure relaxed from parallel spins. With the two compared states relaxed and with the full k-points, this state lies 154 meV per Ni below parallel spins. The list leaves out further states, from −62 up.", "By our own fit to the orders' energies, the couplings compete. So a non-collinear order, which this search leaves out, may be lower.", "Without a U, the gap in r²SCAN of a compound with moments on an open d shell can be several times too narrow."]}}